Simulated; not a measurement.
{"series": "Ions by the loss of Cl from AlMeₙCl, in the gas", "what_changes": "the number of Me ligands, n", "about": "These values are gathered from the members' own records, and the series may have further members that aren't given here. A pair of members is compared in the methods that have both. The methods disagree on it if two put it in opposite orders, each by more than any stated margin, and it's otherwise too close to tell if one is within that margin. Signs are counted likewise. A percentage is null where the mean size is within the margin. Agreement between methods doesn't show that they're right.", "quantities": [{"quantity": "the threshold at 0 K of dissociative attachment, with the electron on what is lost, in eV", "methods_and_checks": ["A threshold is the least energy that an electron has to bring for the parts at rest, with no barrier or resonance calculated, and a negative one means that the step gives out energy. Single points in PySCF, in a triple-zeta basis with diffuse functions (quadruple zeta for CCSD(T)), on ωB97X-D3(BJ) structures, with a shared spin–orbit shift and, unless the value is vertical, zero-point energy. A member may never have been made. Each ion has the lowest form that any start reached. Other isomers weren't searched for, and may lie lower. Thresholds of attachment aren't checked against measurements."], "members": [{"member": "e⁻ + AlCl → Al + Cl⁻", "ωB97M-V": 1.72, "PBE0-D3(BJ)": 1.58, "r²SCAN-D4": 1.57, "B2GP-PLYP-D3(BJ)": 1.64, "CCSD(T)": 1.65}, {"member": "e⁻ + AlMeCl → AlMe + Cl⁻", "ωB97M-V": -0.08, "PBE0-D3(BJ)": 0.21, "r²SCAN-D4": 0.37, "B2GP-PLYP-D3(BJ)": 0.11, "CCSD(T)": 0.02}, {"member": "e⁻ + AlMe2Cl → AlMe2 + Cl⁻", "ωB97M-V": 1.78, "PBE0-D3(BJ)": 1.63, "r²SCAN-D4": 1.63, "B2GP-PLYP-D3(BJ)": 1.72, "CCSD(T)": 1.76}], "agreement": {"margin": 0.05, "all methods": {"on_each_member's_sign": {"agree": 2, "disagree": 1}, "on_each_pair's_order": {"agree": 2, "disagree": 0, "too_close_to_tell": 1}}, "PBE0-D3(BJ) against ωB97M-V": {"on_each_member's_sign": {"agree": 2, "disagree": 1}, "on_each_pair's_order": {"agree": 2, "disagree": 0, "too_close_to_tell": 1}, "mean_difference": 0.0, "mean_absolute_difference_as_percent_of_the_mean_size": 16.2, "mean_absolute_difference_in_changes_between_members_as_percent_of_their_mean_size": 23.7}, "r²SCAN-D4 against ωB97M-V": {"on_each_member's_sign": {"agree": 2, "disagree": 1}, "on_each_pair's_order": {"agree": 3, "disagree": 0}, "mean_difference": 0.05, "mean_absolute_difference_as_percent_of_the_mean_size": 20.9, "mean_absolute_difference_in_changes_between_members_as_percent_of_their_mean_size": 32.3}, "B2GP-PLYP-D3(BJ) against ωB97M-V": {"on_each_member's_sign": {"agree": 2, "disagree": 1}, "on_each_pair's_order": {"agree": 3, "disagree": 0}, "mean_difference": 0.0167, "mean_absolute_difference_as_percent_of_the_mean_size": 9.2, "mean_absolute_difference_in_changes_between_members_as_percent_of_their_mean_size": 14.5}, "CCSD(T) against ωB97M-V": {"on_each_member's_sign": {"agree": 2, "disagree": 0, "too_close_to_tell": 1}, "on_each_pair's_order": {"agree": 3, "disagree": 0}, "mean_difference": 0.00333, "mean_absolute_difference_as_percent_of_the_mean_size": 5.3, "mean_absolute_difference_in_changes_between_members_as_percent_of_their_mean_size": 9.1}}}, {"quantity": "the threshold at 0 K of dissociative ionisation, in eV", "methods_and_checks": ["A threshold is the least energy that an electron has to bring for the parts at rest, with no barrier or resonance calculated, and a negative one means that the step gives out energy. Single points in PySCF, in a triple-zeta basis with diffuse functions (quadruple zeta for CCSD(T)), on ωB97X-D3(BJ) structures, with a shared spin–orbit shift and, unless the value is vertical, zero-point energy. A member may never have been made. Each ion has the lowest form that any start reached. Other isomers weren't searched for, and may lie lower. The check that follows covers only the members that are marked as within it. On 16 measured thresholds of dissociative ionisation (of halomethanes, three hydrides and three carbonyls), ωB97M-V is off by a mean of 0.25 eV (2.1%), which passes the limit of 3% that was set beforehand, as do its trends."], "members": [{"member": "e⁻ + AlCl → Al⁺ + Cl + 2 e⁻", "ωB97M-V": 10.96, "PBE0-D3(BJ)": 11.19, "r²SCAN-D4": 11.31, "B2GP-PLYP-D3(BJ)": 11.03, "CCSD(T)": 11.14}, {"member": "e⁻ + AlMeCl → AlMe⁺ + Cl + 2 e⁻", "ωB97M-V": 11.24, "PBE0-D3(BJ)": 11.38, "r²SCAN-D4": 11.5, "B2GP-PLYP-D3(BJ)": 11.29, "CCSD(T)": 11.4}, {"member": "e⁻ + AlMe2Cl → AlMe2⁺ + Cl + 2 e⁻", "ωB97M-V": 11.36, "PBE0-D3(BJ)": 11.35, "r²SCAN-D4": 11.46, "B2GP-PLYP-D3(BJ)": 11.33, "CCSD(T)": 11.45}], "agreement": {"margin": 0.05, "all methods": {"on_each_member's_sign": {"agree": 3, "disagree": 0}, "on_each_pair's_order": {"agree": 2, "disagree": 0, "too_close_to_tell": 1}}, "PBE0-D3(BJ) against ωB97M-V": {"on_each_member's_sign": {"agree": 3, "disagree": 0}, "on_each_pair's_order": {"agree": 2, "disagree": 0, "too_close_to_tell": 1}, "mean_difference": 0.12, "mean_absolute_difference_as_percent_of_the_mean_size": 1.1, "mean_absolute_difference_in_changes_between_members_as_percent_of_their_mean_size": 60.0}, "r²SCAN-D4 against ωB97M-V": {"on_each_member's_sign": {"agree": 3, "disagree": 0}, "on_each_pair's_order": {"agree": 2, "disagree": 0, "too_close_to_tell": 1}, "mean_difference": 0.237, "mean_absolute_difference_as_percent_of_the_mean_size": 2.1, "mean_absolute_difference_in_changes_between_members_as_percent_of_their_mean_size": 62.5}, "B2GP-PLYP-D3(BJ) against ωB97M-V": {"on_each_member's_sign": {"agree": 3, "disagree": 0}, "on_each_pair's_order": {"agree": 2, "disagree": 0, "too_close_to_tell": 1}, "mean_difference": 0.03, "mean_absolute_difference_as_percent_of_the_mean_size": 0.4, "mean_absolute_difference_in_changes_between_members_as_percent_of_their_mean_size": 25.0}, "CCSD(T) against ωB97M-V": {"on_each_member's_sign": {"agree": 3, "disagree": 0}, "on_each_pair's_order": {"agree": 2, "disagree": 0, "too_close_to_tell": 1}, "mean_difference": 0.143, "mean_absolute_difference_as_percent_of_the_mean_size": 1.3, "mean_absolute_difference_in_changes_between_members_as_percent_of_their_mean_size": 22.5}}}, {"quantity": "the threshold at 0 K of dissociative attachment, with the electron on what remains, in eV", "methods_and_checks": ["A threshold is the least energy that an electron has to bring for the parts at rest, with no barrier or resonance calculated, and a negative one means that the step gives out energy. Single points in PySCF, in a triple-zeta basis with diffuse functions (quadruple zeta for CCSD(T)), on ωB97X-D3(BJ) structures, with a shared spin–orbit shift and, unless the value is vertical, zero-point energy. A member may never have been made. Each ion has the lowest form that any start reached. Other isomers weren't searched for, and may lie lower. Thresholds of attachment aren't checked against measurements."], "members": [{"member": "e⁻ + AlCl → Al⁻ + Cl", "ωB97M-V": 4.98, "PBE0-D3(BJ)": 4.6, "r²SCAN-D4": 4.56, "B2GP-PLYP-D3(BJ)": 4.85, "CCSD(T)": 4.74}, {"member": "e⁻ + AlMe2Cl → AlMe2⁻ + Cl", "ωB97M-V": 4.44, "PBE0-D3(BJ)": 4.38, "r²SCAN-D4": 4.48, "B2GP-PLYP-D3(BJ)": 4.42, "CCSD(T)": 4.29}], "agreement": {"margin": 0.05, "all methods": {"on_each_member's_sign": {"agree": 2, "disagree": 0}, "on_each_pair's_order": {"agree": 1, "disagree": 0}}, "PBE0-D3(BJ) against ωB97M-V": {"on_each_member's_sign": {"agree": 2, "disagree": 0}, "on_each_pair's_order": {"agree": 1, "disagree": 0}, "mean_difference": -0.22, "mean_absolute_difference_as_percent_of_the_mean_size": 4.7, "mean_absolute_difference_in_changes_between_members_as_percent_of_their_mean_size": 59.3}, "r²SCAN-D4 against ωB97M-V": {"on_each_member's_sign": {"agree": 2, "disagree": 0}, "on_each_pair's_order": {"agree": 1, "disagree": 0}, "mean_difference": -0.19, "mean_absolute_difference_as_percent_of_the_mean_size": 4.9, "mean_absolute_difference_in_changes_between_members_as_percent_of_their_mean_size": 85.2}, "B2GP-PLYP-D3(BJ) against ωB97M-V": {"on_each_member's_sign": {"agree": 2, "disagree": 0}, "on_each_pair's_order": {"agree": 1, "disagree": 0}, "mean_difference": -0.075, "mean_absolute_difference_as_percent_of_the_mean_size": 1.6, "mean_absolute_difference_in_changes_between_members_as_percent_of_their_mean_size": 20.4}, "CCSD(T) against ωB97M-V": {"on_each_member's_sign": {"agree": 2, "disagree": 0}, "on_each_pair's_order": {"agree": 1, "disagree": 0}, "mean_difference": -0.195, "mean_absolute_difference_as_percent_of_the_mean_size": 4.1, "mean_absolute_difference_in_changes_between_members_as_percent_of_their_mean_size": 16.7}}}]}